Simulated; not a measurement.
{"step": "Ni(CH3CH(CH3)NCHCHNC(CH3)CH3)* → Ni* + CH3CH(CH3)NCHCHNC(CH3)CH3*", "face": "Ni₂Al₃(10-11)", "about": "Part of a network of reactions for the thermal atomic layer deposition of Ni2Al3 on itself. The slab was cut from the crystal at rev-vdW-DF2's lattice (a = 4.023, c = 4.895 Å), and is 8.5 Å thick, with its lowest 56% of atoms held and Al outermost. In rev-vdW-DF2 it had the lowest surface energy of 27 endings of 9 low-index faces that aren't polar, each in its smallest cell, at chemical potentials midway between those of the film's equilibria with its two neighbouring solids. In rev-vdW-DF2's tests of this slab with Cl, CO and an adatom, a finer k-mesh than the energies' moved an energy of adsorption by up to 0.01 eV (0.9%), a wider cell (where the site was the same) by 0.01 eV (0.9%), and more held layers by 0.04 eV (2.9%), where the percentages are of those energies' mean size.", "method": "Plane-wave PAW DFT in our DFT code. rev-vdW-DF2 made the structures and vibrations, from starts that learned potentials proposed, and r²SCAN+rVV10, optB88-vdW and RPBE are single points on those structures. optB88-vdW is close kin to rev-vdW-DF2, so their agreement shows little, and RPBE has no dispersion, so it binds large fragments too weakly. A star marks what is adsorbed. Each fragment is alone in its cell on a clean face, where a film that grows is crowded and rough. Energies are electronic, with no zero-point energy unless they say so. The slab is Al96Ni48, with its lowest 80 atoms held, in a cell of 1.93 nm² by 27.5 Å, with a dipole correction. Its k-mesh is 2×2 shifted for structures and 3×3 for energies, which are extrapolated from a Gaussian smearing of 0.2 eV. Each energy had a search for lower electronic states. rev-vdW-DF2's also tested for a magnet, and the other methods have spin only where it found one. Wavenumbers are with the slab held still, so by the reduced mass the stretch of a bond to one of its atoms is too low, by up to about half where that atom is much the lighter. Reactants and products are each at their lowest found, and apart, from runs that aren't among those timed here. Atoms count as bonded within 1.22 times the sum of their covalent radii plus 0.1 Å, and hollows of different stacking aren't told apart.", "search": "The learned potential PET-MAD began 32 scans, and refined the lowest, which it also tried at 24 other places. Another learned potential climbed from 32 copies of the lowest tops. DFT tried 2 of the lowest paths, and a lower one may exist. Moves between sites and conformers are taken to be faster than the step. One calculator jumped between all these structures, which is the likely cause of any warning on its trajectory's energy.", "known_errors": ["Against 15 barriers of small molecules on Ru, Rh, Ir and NiAl, derived from measurements (three are those of functionals that match molecular beams, one of them RPBE), the mean absolute error was 0.41 eV (46% of the mean size) in rev-vdW-DF2, 0.50 (55%) in r²SCAN+rVV10, 0.35 (39%) in optB88-vdW and 0.16 (18%) in RPBE. On average rev-vdW-DF2 put the 7 from the gas 0.56 eV (77%) too low, the 5 splittings on the surface 0.29 eV (31%) too low and the 3 recombinations 0.28 eV (22%) too high. In rev-vdW-DF2, 29 differences between them of over 0.2 eV (0.87 on average) were 58% off, and 86% had the right sign. So rev-vdW-DF2 missed our pass mark (0.2 eV and 25%, with differences under 50% off and 85% right in sign). RPBE met it. Trends between faces are barely tested. No measured case had a halogen, a precursor or a large ligand, or was on Mo or a silicide.", "In all 26 whole reactions that were checked against tabulated enthalpies (of metal halides, carbonyls and RuO₄), all four methods put the way from the gaseous precursor to the film too far uphill, by a mean 1.6 to 1.9 eV a molecule (47% to 57% of the mean size). Their spread doesn't show this error, and how it's shared among the steps is unknown.", "A random 162 steps were searched again on PET-MAD alone, about three times as hard and from another seed. In rev-vdW-DF2 its top was over 0.1 eV lower (about 14% of a typical barrier) in 24, and that much higher in 11. Only 10 of the lower ones were converged saddles that lead to the products, and those were at most 0.5 eV lower.", "As a test of the program alone, VASP made r²SCAN+rVV10 single points on the same structures for 1099 steps of smaller fragments without spin. Its barriers differed from our DFT code's by a mean 0.004 eV (0.6% of their mean size), and by at most 0.03."], "outcome": "The top is a saddle that was converged on DFT's forces, with a negative curvature along its mode. DFT relaxations from its two sides gave the structures before and after it. Those could stop at 0.05 eV/Å, so either may be a shelf and no true minimum.", "top_above_the_reactants_eV": {"rev-vdW-DF2": 0.51, "r²SCAN+rVV10": 0.64, "optB88-vdW": 0.47, "RPBE": 0.6, "range": "0.17 eV, 31% of their mean size (0.17 eV without RPBE)"}, "reaction_energy_eV": {"rev-vdW-DF2": -0.47, "r²SCAN+rVV10": -0.21, "optB88-vdW": -0.53, "RPBE": -0.54, "range": "0.33 eV, 75% of their mean size (0.32 eV without RPBE)", "signs": "agree"}, "rates": {"about": "By transition-state theory, at kT/h over the highest in free energy of the top and the two sides, with no tunnelling, diffusion or count of equivalent paths. Where two fragments meet, a constant is per site, and is to be multiplied by both coverages. The adsorbate's atoms vibrate harmonically on a rigid slab, with imaginary modes and those under 50 cm⁻¹ raised to that, which understates the entropy of what is loosely bound.", "°C": [200, 300, 400], "forward": {"rev-vdW-DF2_zero_point_change_to_the_top_eV": -0.03, "rev-vdW-DF2_prefactor_over_the_top_at_300_°C_per_s": "4.3e+12", "log10_rate_constant_per_s": {"rev-vdW-DF2": [7.4, 8.3, 9.0], "r²SCAN+rVV10": [6.0, 7.2, 8.0], "optB88-vdW": [7.8, 8.7, 9.3], "RPBE": [6.5, 7.6, 8.3], "range": [1.8, 1.5, 1.3], "range_without_RPBE": [1.8, 1.5, 1.3]}}, "backward": {"rev-vdW-DF2_zero_point_change_to_the_top_eV": -0.03, "rev-vdW-DF2_prefactor_over_the_top_at_300_°C_per_s": "5.6e+12", "log10_rate_constant_per_s": {"rev-vdW-DF2": [2.6, 4.4, 5.7], "r²SCAN+rVV10": [4.0, 5.5, 6.6], "optB88-vdW": [2.3, 4.2, 5.5], "RPBE": [0.9, 3.0, 4.4], "range": [3.1, 2.5, 2.2], "range_without_RPBE": [1.7, 1.3, 1.1]}}}, "in_rev-vdW-DF2": {"apart": {"Ni(CH3CH(CH3)NCHCHNC(CH3)CH3)*": "Ni to 4 Al; C to 1 Al; N to 1 Al (×2)", "Ni*": "Ni to 4 Al", "CH3CH(CH3)NCHCHNC(CH3)CH3*": "C to 1 Al; N to 2 Al (×2)"}, "along_the_path": {"before": {"eV_against_the_top_on_the_structures_mesh": -0.44, "parting_Ni1–N16_Å": 2.02, "bonded": "Ni to 4 Al; C to 1 Al; N to 2 Al; N to 1 Al"}, "top": {"eV_against_the_top_on_the_structures_mesh": 0.0, "parting_Ni1–N16_Å": 2.89, "bonded": "Ni to 4 Al; C to 1 Al (×2); N to 2 Al; N to 1 Al"}, "after": {"eV_against_the_top_on_the_structures_mesh": -0.14, "parting_Ni1–N16_Å": 3.38, "bonded": "Ni to 4 Al; C to 1 Al; N to 2 Al (×2)"}}, "at_the_top": {"bonds_to_the_slab_Å": {"Ni1–Al(s)": [2.31, 2.31, 2.4, 2.42], "C6–Al(s)": [2.08], "N11–Al(s)": [1.98, 2.04], "C12–Al(s)": [2.55], "N16–Al(s)": [1.98]}, "own_bonds_Å": {"C2–C6": 1.53, "C6–C7": 1.53, "C6–N11": 1.53, "N11–C12": 1.44, "C12–C14": 1.37, "C14–N16": 1.39, "N16–C17": 1.49, "C17–C19": 1.53, "C17–C23": 1.53}, "bader_charge_e": -4.06, "bader_charges_e": {"Ni1": -1.63, "C2": -0.0, "C6": -0.3, "C7": 0.0, "N11": -1.51, "C12": 0.18, "C14": 0.34, "N16": -1.35, "C17": 0.32, "C19": 0.01, "C23": 0.01}, "work_function_eV": {"clean": 3.88, "with_it": 3.48}, "largest_move_of_a_slab_atom_Å": 0.37, "wavenumbers_cm-1": "74i 68 79 93 108 132 149 158 165 183 199 215 224 232 245 248 256 274 299 313 373 412 436 460 509 561 621 673 720 785 836 875 888 893 911 919 936 966 972 1059 1080 1101 1105 1126 1137 1156 1273 1312 1334 1339 1351 1353 1362 1390 1397 1416 1417 1426 1427 1439 1448 1451 1548 2788 2851 2867 2873 2912 2921 2932 2964 2975 2982 2997 3003 3009 3028 3059", "structure_Å": "Ni1 0.00 0.00 1.42; C2 -0.41 -3.25 2.83; H3 0.31 -2.56 2.35; H4 -0.82 -2.73 3.71; H5 0.15 -4.13 3.19; C6 -1.53 -3.67 1.87; C7 -2.45 -4.62 2.65; H8 -3.42 -4.80 2.14; H9 -1.97 -5.60 2.78; H10 -2.70 -4.24 3.65; N11 -2.25 -2.43 1.36; C12 -3.01 -1.72 2.35; H13 -3.56 -2.37 3.04; C14 -3.18 -0.38 2.58; H15 -3.84 -0.19 3.43; N16 -2.74 0.77 1.93; C17 -2.70 1.97 2.82; H18 -2.54 2.82 2.13; C19 -3.99 2.26 3.59; H20 -3.95 3.28 3.98; H21 -4.87 2.17 2.93; H22 -4.13 1.58 4.45; C23 -1.48 1.90 3.75; H24 -1.58 1.06 4.46; H25 -0.56 1.75 3.16; H26 -1.37 2.83 4.32; Al(s) 0.96 1.56 0.01; Al(s) -1.13 -1.54 -0.02; Al(s) -1.83 1.01 0.19; Al(s) 1.52 -1.10 0.08; Al(s) -0.77 -4.43 0.09; Al(s) -3.74 -2.34 -0.02"}}, "notes": ["Whatever has over nine atoms other than H is in a wider cell than the rest. Each energy is taken against its own cell's clean slab."], "run_times": ["a search for a fragment's poses with the learned potential PET-MAD (170 atoms): 1,829 s on 16 vCPUs (AMD EPYC).", "a search for a step's saddles with the learned potential PET-MAD (170 atoms): 1,738 s on 16 vCPUs (Intel Xeon).", "rev-vdW-DF2 search for a saddle and its ends in our DFT code, with the learned potential PET-MAD choosing the steps (170 atoms): 1,601 s on 16 vCPUs (AMD EPYC).", "rev-vdW-DF2 relaxation of a slab in our DFT code (144 atoms): 128 s on 16 vCPUs (Intel Xeon).", "rev-vdW-DF2 single point on a slab in our DFT code, with a search for lower electronic states, 2 runs (144 atoms): 99 to 707 s each on 16 vCPUs (AMD EPYC, Intel Xeon).", "r²SCAN+rVV10 single point on a slab in our DFT code, with a search for lower electronic states, 2 runs (144 to 170 atoms): 380 to 2,182 s each on 16 vCPUs (Intel Xeon).", "optB88-vdW single point on a slab in our DFT code, with a search for lower electronic states, 2 runs (144 to 170 atoms): 102 to 251 s each on 16 vCPUs (AMD EPYC, Intel Xeon).", "RPBE single point on a slab in our DFT code, with a search for lower electronic states, 2 runs (144 to 170 atoms): 76 to 151 s each on 16 vCPUs (AMD EPYC).", "searches for saddles and their ends with a learned potential, and not DFT (170 atoms): 13 s on one shared H100.", "a run of our DFT code that needed more memory (170 atoms): 636 s on 16 vCPUs (Intel Xeon).", "rev-vdW-DF2 single point on a slab in our DFT code, with a search for lower electronic states (170 atoms): 351 s on 32 vCPUs (AMD EPYC).", "rev-vdW-DF2 force constants of an adsorbate by finite differences in our DFT code, 5 runs (170 atoms): 1,240 to 3,399 s each on 16 vCPUs (AMD EPYC, Intel Xeon)."]}